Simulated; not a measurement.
{"formula": "Sr2CuGe2Si", "space_group": "Fmmm", "property": "Bader charges", "method": {"name": "r²SCAN, with Bader's analysis of the density", "program": "our DFT code", "known_error": "In our tests on over 100 crystals, our DFT code's and VASP's mean charges of an element differed by 0.01 e in the median, and by about 0.3 e at most, in perchlorates, where our DFT code's match a calculation with all the electrons."}, "notes": ["A Bader charge is not an oxidation state: in a salt it's usually smaller, and in an alloy it also counts how the atoms share the space.", "Our own script averages the atoms' charges, and gives any maximum of the density on a bond between two like atoms of a non-metal or metalloid to those atoms.", "Electrons between the atoms, as in an electride, count as an atom's unless the density has a maximum there."], "structure": {"cell": {"a": 8.344, "b": 9.316, "c": 14.469}, "sites": [["Sr", "8f", 0.25, 0.25, 0.25], ["Sr", "8h", 0, 0.2452, 0], ["Cu", "8i", 0, 0, 0.3291], ["Ge", "16n", 0.2459, 0, 0.4138], ["Si", "8i", 0, 0, 0.1695]], "relaxed_in": "r²SCAN", "starting_structure": "a calculated one from the Open Quantum Materials Database"}, "values": {"mean_charges_e": {"Sr": 1.38, "Cu": -0.42, "Ge": -0.87, "Si": -0.61}, "mean_basin_volumes_Å3": {"Sr": 19.7, "Cu": 20.4, "Ge": 27.6, "Si": 25.8}}, "ground_state": {"method": "r²SCAN", "program": "our DFT code", "energy_above_hull_meV_per_atom": 3, "magnetic_order": "none"}, "run_times": {"this_property": ["Our DFT code, r²SCAN single point with Bader charges (12 atoms, 360 k-points): 14 s on 16 vCPUs (AMD EPYC)."]}}